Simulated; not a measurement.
{"formula": "Sr2PbBiP", "space_group": "P2_1/m", "property": "effective masses", "method": {"name": "r²SCAN+rVV10 without spin–orbit coupling or phonons, as the bare bands' conductivity masses, averaged over each edge's carriers at 300 K", "program": "The DFT code and BoltzTraP2 26.3.1"}, "notes": ["A carrier's mass is the harmonic mean over directions.", "The distance to the next band is the least at one k-point, among the states within 0.1 eV of the edge.", "Spin–orbit coupling on its heavy atoms can change the masses markedly.", "Coordinates of k are in the reciprocal axes of the conventional cell.", "The remaining notes are on the crystal's structure and ground state.", "The ground state's two gaps alone don't show whether spin–orbit coupling has inverted the bands.", "Without spin–orbit coupling, the gap in r²SCAN+rVV10 of a compound of Pb, Bi or Po can be far wider than the real one, as it is in PbTe and Bi₂Te₃.", "With spin–orbit coupling a gap in r²SCAN+rVV10 is usually too narrow, unless the bands are inverted, so it needn't be nearer the real one than the gap without."], "caution": "Some of these results are doubtful; see the notes after them.", "values": {"electron_mass_mₑ": 0.17, "electron_masses_by_direction_mₑ": {"along b": 0.078, "at 5° from [101]": 0.24, "at 2° from [10−1]": 0.95}, "electron_density_of_states_mass_mₑ": 0.38, "effective_density_of_conduction_states_at_300_K_per_cm3": 6e+18, "conduction_bottom_at": "near k = (0.26, 0, −0.37)", "distance_to_the_next_conduction_band_eV": 0.66, "hole_mass_mₑ": 0.31, "hole_masses_by_direction_mₑ": {"along b": 0.14, "normal to the ab plane": 0.59, "along a": 1.2}, "hole_density_of_states_mass_mₑ": 0.68, "effective_density_of_valence_states_at_300_K_per_cm3": 1.4e+19, "valence_top_at": "near k = (0.5, 0.1, 0)", "distance_to_the_next_valence_band_eV": 0.52}, "structure": {"cell": {"a": 8.767, "b": 4.478, "c": 9.223, "beta": 102.63}, "sites": [["Sr", "2e", 0.1441, 0.25, 0.3985], ["Sr", "2e", 0.292, 0.25, 0.8742], ["Pb", "2e", 0.5049, 0.25, 0.3644], ["Bi", "2e", 0.6883, 0.25, 0.8401], ["P", "2e", 0.8028, 0.25, 0.3565]], "relaxed_in": "r²SCAN+rVV10", "starting_structure": "a calculated one from the Alexandria database"}, "ground_state": {"method": "r²SCAN+rVV10", "program": "dft", "energy_above_hull_meV_per_atom": 42, "magnetic_order": "none"}, "notes_on_the_results": {"notes": ["Spin–orbit coupling may invert these bands, which would make these masses false."], "on_the_method": {"known_error": "Spin–orbit coupling takes much of this crystal's gap, so these masses can be far off, which our tests don't cover."}}, "run_times": {"this_property": ["r²SCAN+rVV10 single point with band energies, 6 runs (10 atoms, 72 k-points): from 7 s (bands at 257 k-points) to 28 s (bands at 320 k-points) on 16 vCPUs, summing to 90 s.", "r²SCAN+rVV10 single point with band energies (10 atoms, 72 k-points, bands at 2 k-points): 20 s on 4 vCPUs (Intel Xeon).", "BoltzTraP2, band interpolation and Boltzmann transport (10 atoms, 4 bands, 791 irreducible k-points): 27 s on 4 vCPUs (AMD EPYC).", "Together these used 27 vCPU-minutes."]}}